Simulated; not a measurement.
{"material": "amorphous SiO₂/largely crystalline HfO₂ with an oxide layer of 75% Zr and 25% Al", "family": "dipole layers between amorphous silica and largely crystalline hafnia", "design": {"dopant": "Zr", "codopant": "Al", "share": 25}, "added_cations_1e14_per_cm2": {"Al": 1.81, "Zr": 5.44}, "method": "Learned potentials made this structure. NEP89 quenched the two films, and PET-MAD relaxed them, and then, with every mass set to 25 u, melted the middle of the stack at 5000 K, held it at 3200 K for 4.5 ps, cooled it to 1400 K in 9 ps and then to 100 K, and relaxed it. r²SCAN at 500 eV (PAW, Γ point, dipole correction) then relaxed it for up to 12 steps, towards 0.12 eV/Å. Atoms tagged 0 stayed where the potentials put them, and those tagged 2 moved as one body. The undoped stacks' and crystalline oxides' values were calculated beforehand in the DFT code, with the same PAW files. A threshold shift is the vacuum step of a blank, which is the same stack with a layer of HfO₂, less this stack's.", "check_against_measurements": "This method missed its check: for six elements, differences between mean shifts were 0.32 V off, where 0.25 was allowed and predicting no change gives 0.44. That supports a large change's direction, and not its size. The other quantities are unchecked. Measured with Al alone, in other stacks: +40 mV for each 10¹⁴/cm² (Suarez-Segovia et al., IEEE Electron Device Letters), and +0.12 V for 0.56 nm of its oxide (Zheng et al., IEEE Transactions on Electron Devices, 2022). No measured shift was compared for Zr.", "limits": "There is no silicon channel, gate metal or fixed charge, and the layer was put at the interface by hand. The potentials have no explicit long-range electrostatics. PET-MAD's energies favour large dipoles more than r²SCAN's do, so it probably exaggerates differences between layers. The slab's free faces can set its gap. The melt's height is fixed by an assumed volume for each oxide, which the added thickness mostly repeats.", "note": "This is one small glass. Its step scatters from glass to glass by 0.6 to 1.2 V, depending on the layer, so only the mean of many is a prediction. A state's shares are as the DFT code divides it among the atoms, and another division would give other shares.", "zero_of_the_shifts": "The blank only adds HfO₂ to HfO₂, which should shift nothing, yet its vacuum step lies 0.26 ± 0.05 V from that of the stack with no layer, for an unknown cause. So the zero of these shifts is unsure by about that much, and those from the blank were mostly more negative than the measured ones. This layer's mean shift is negative from the blank and positive from the stack with no layer, so the calculation doesn't show which way it moves a threshold.", "threshold_shift_of_all_cells_V": {"mean": -0.049, "standard_error": 0.066, "cells": 128, "mean_from_the_stack_with_no_layer": 0.216}, "r2SCAN": {"vacuum_step_hafnia_less_silica_eV": -2.312, "slab_gap_eV": 4.073, "highest_filled_state_shares": {"Si": 0.02, "O": 0.95, "Hf": 0.0, "Al": 0.01, "Zr": 0.02}, "lowest_empty_state_shares": {"Si": 0.0, "O": 0.4, "Hf": 0.6, "Al": 0.0, "Zr": 0.0}, "threshold_shift_V": 1.46, "largest_force_left_eV_per_angstrom": 0.093, "dopants": {"Al": {"effective_coordination_number": 3.92, "oxygen_bond_angstrom": 1.757, "share_of_its_oxygens_on_Si": 0.75, "share_of_its_oxygens_on_Hf": 0.12}, "Zr": {"effective_coordination_number": 4.76, "oxygen_bond_angstrom": 2.044, "share_of_its_oxygens_on_Si": 0.57, "share_of_its_oxygens_on_Hf": 0.3}}, "Si_O_Si_bridges": 38, "oxygens_on_one_Si": 20, "O_O_bonds": 0}, "structure_from_the_learned_potentials": {"cell_angstrom": [10.5, 10.5, 29.0], "elements": "Si O Si O O O O O O Si O O O O Si Si O Si O Si O O O O Si O Si Si O O Si O O Si Si Si O O O Si O Si O O O Si Si Si Si O O O O O O O O O O O Si Si O O Si O O Si O O O O O O O Hf Hf O O Hf O O O Hf O O Hf O Hf O O Hf O Hf O O Hf Hf O O Hf O O Hf O O O O Hf Hf Hf O O O O O Hf O Hf O O O O O O O O Hf Hf O O O Hf Hf Hf O O O O O O Hf Hf O Al Zr O O O Zr O O O O Zr Zr O O O O Zr O Zr O Al O O", "tags": "00010100001101010001111001111001111101100101001000011001000111011110001111212111112121212121211111221211212122221112212222211211122122121222122211111111111111111111111", "positions_angstrom": [[9.522, 5.212, 6.414], [1.116, 10.161, 7.624], [8.882, 2.516, 6.407], [0.353, 10.497, 11.785], [2.77, 6.05, 5.581], [0.127, 2.541, 12.0], [8.828, 3.955, 5.63], [6.67, 3.954, 8.98], [2.35, 8.626, 5.699], [1.227, 9.735, 6.035], [0.582, 7.205, 15.878], [0.957, 4.586, 16.576], [7.623, 1.512, 6.14], [4.163, 8.35, 9.959], [9.323, 7.994, 6.354], [3.484, 4.493, 9.127], [2.025, 3.406, 5.319], [4.542, 7.228, 8.864], [2.175, 1.933, 7.37], [2.772, 9.175, 10.13], [0.725, 1.616, 9.603], [0.049, 4.958, 12.356], [5.286, 3.143, 13.287], [5.944, 7.46, 8.046], [6.15, 8.318, 6.666], [2.701, 9.422, 11.726], [10.432, 5.837, 16.305], [10.383, 7.947, 9.422], [2.833, 0.12, 9.371], [8.635, 5.38, 7.782], [1.447, 2.0, 5.912], [6.942, 9.951, 10.501], [6.279, 1.968, 10.874], [6.542, 0.521, 11.657], [9.396, 5.59, 11.345], [6.824, 3.277, 13.838], [1.71, 0.561, 5.192], [4.297, 3.141, 9.487], [5.151, 0.164, 12.383], [3.375, 7.465, 6.15], [9.518, 6.581, 5.571], [10.403, 1.321, 10.986], [7.717, 8.217, 6.246], [4.48, 5.741, 9.442], [3.365, 7.484, 7.775], [2.111, 4.739, 6.295], [1.485, 9.809, 12.705], [8.258, 4.146, 8.757], [6.875, 0.624, 7.306], [3.033, 4.495, 7.591], [9.944, 7.774, 7.86], [8.902, 1.099, 10.437], [8.353, 6.182, 12.43], [5.924, 9.937, 6.758], [8.842, 2.826, 8.005], [9.403, 9.098, 9.969], [4.935, 7.755, 5.694], [0.576, 4.932, 6.794], [10.242, 9.147, 5.665], [1.439, 8.344, 9.67], [8.335, 10.243, 9.734], [5.824, 2.637, 9.456], [5.98, 1.523, 8.298], [10.09, 6.672, 10.357], [5.507, 7.546, 14.894], [8.857, 4.456, 10.259], [7.124, 7.414, 14.953], [1.67, 0.915, 8.522], [10.326, 1.927, 6.035], [8.086, 10.448, 8.151], [3.023, 4.99, 13.01], [5.054, 6.911, 13.462], [9.232, 9.337, 15.104], [9.479, 9.193, 18.535], [1.322, 4.744, 23.804], [5.473, 2.043, 16.493], [8.328, 6.189, 22.274], [4.545, 0.75, 17.631], [6.711, 9.309, 19.066], [10.102, 7.479, 19.5], [1.182, 3.45, 19.631], [1.281, 8.717, 19.36], [6.571, 2.353, 21.798], [9.942, 2.46, 19.75], [1.316, 2.3, 23.741], [4.755, 6.606, 20.215], [3.071, 3.596, 23.38], [1.272, 6.275, 20.094], [6.572, 3.603, 23.384], [1.348, 0.932, 20.057], [4.826, 9.994, 23.8], [3.02, 2.124, 19.385], [10.069, 7.596, 21.783], [3.008, 7.658, 19.685], [8.549, 3.759, 19.799], [1.122, 10.01, 16.257], [0.849, 10.371, 18.25], [5.281, 9.398, 17.422], [6.576, 10.323, 21.987], [8.328, 10.001, 23.798], [8.02, 0.205, 18.368], [3.076, 5.067, 21.988], [3.412, 3.903, 18.496], [6.528, 7.355, 19.625], [10.072, 10.322, 21.977], [4.66, 6.366, 15.77], [3.07, 2.346, 21.792], [10.147, 6.114, 17.964], [4.826, 0.937, 22.278], [10.076, 8.85, 23.366], [1.323, 0.934, 22.266], [10.064, 2.35, 21.787], [4.854, 1.794, 20.108], [2.01, 1.529, 17.6], [8.334, 6.677, 20.096], [8.324, 2.308, 23.75], [4.826, 6.185, 22.277], [2.9, 2.275, 11.74], [3.077, 8.848, 23.37], [6.586, 7.601, 21.792], [3.079, 7.594, 21.788], [3.078, 10.319, 21.98], [4.82, 4.746, 23.808], [2.138, 0.407, 13.753], [3.905, 9.096, 18.834], [1.325, 7.553, 23.736], [6.907, 2.083, 18.05], [1.61, 4.96, 18.441], [6.666, 3.039, 19.762], [8.335, 7.557, 23.749], [6.575, 5.073, 21.995], [5.809, 7.258, 17.789], [8.323, 0.941, 22.272], [1.325, 6.18, 22.27], [4.77, 5.415, 17.629], [4.818, 2.303, 23.754], [9.815, 1.239, 18.088], [4.831, 7.554, 23.747], [8.325, 4.751, 23.805], [10.074, 5.067, 21.984], [3.004, 6.406, 18.088], [6.581, 8.851, 23.376], [10.071, 3.597, 23.376], [1.326, 9.994, 23.791], [7.964, 6.129, 14.132], [1.858, 3.948, 11.845], [9.9, 1.666, 14.966], [8.207, 3.157, 13.073], [6.744, 4.83, 14.325], [8.26, 0.412, 14.755], [6.904, 2.166, 15.046], [7.03, 0.007, 16.562], [9.341, 5.319, 15.148], [1.496, 3.08, 14.267], [10.056, 3.418, 13.861], [1.73, 1.484, 15.515], [4.917, 3.939, 16.238], [8.26, 1.13, 20.18], [3.8, 1.673, 15.218], [7.617, 0.46, 12.882], [3.899, 1.445, 13.124], [0.94, 8.623, 13.578], [4.563, 5.091, 14.143], [6.112, 4.753, 18.953], [0.358, 8.753, 15.192], [2.173, 4.61, 10.037], [4.967, 8.936, 15.504]]}, "structure_after_r2SCAN": {"cell_angstrom": [10.5, 10.5, 29.0], "elements": "Si O Si O O O O O O Si O O O O Si Si O Si O Si O O O O Si O Si Si O O Si O O Si Si Si O O O Si O Si O O O Si Si Si Si O O O O O O O O O O O Si Si O O Si O O Si O O O O O O O Hf Hf O O Hf O O O Hf O O Hf O Hf O O Hf O Hf O O Hf Hf O O Hf O O Hf O O O O Hf Hf Hf O O O O O Hf O Hf O O O O O O O O Hf Hf O O O Hf Hf Hf O O O O O O Hf Hf O Al Zr O O O Zr O O O O Zr Zr O O O O Zr O Zr O Al O O", "tags": "00010100001101010001111001111001111101100101001000011001000111011110001111212111112121212121211111221211212122221112212222211211122122121222122211111111111111111111111", "positions_angstrom": [[9.522, 5.212, 6.414], [1.116, 10.161, 7.624], [8.882, 2.516, 6.407], [0.276, 10.548, 11.697], [2.77, 6.05, 5.581], [-0.068, 2.601, 11.954], [8.828, 3.955, 5.63], [6.67, 3.954, 8.98], [2.35, 8.626, 5.699], [1.227, 9.735, 6.035], [0.269, 7.322, 15.769], [0.34, 4.75, 16.539], [7.623, 1.512, 6.14], [4.135, 8.35, 9.966], [9.323, 7.994, 6.354], [3.46, 4.507, 9.125], [2.025, 3.406, 5.319], [4.542, 7.228, 8.864], [2.175, 1.933, 7.37], [2.744, 9.173, 10.147], [0.684, 1.643, 9.566], [-0.155, 5.044, 12.369], [5.028, 3.215, 13.118], [5.944, 7.46, 8.046], [6.15, 8.318, 6.666], [2.615, 9.437, 11.75], [9.922, 6.059, 16.181], [10.356, 7.972, 9.417], [2.812, 0.131, 9.405], [8.635, 5.38, 7.782], [1.447, 2.0, 5.912], [6.88, 9.95, 10.481], [6.214, 1.99, 10.85], [6.429, 0.537, 11.6], [9.253, 5.673, 11.296], [6.56, 3.408, 13.655], [1.71, 0.561, 5.192], [4.269, 3.155, 9.482], [5.025, 0.19, 12.3], [3.375, 7.465, 6.15], [9.518, 6.581, 5.571], [10.314, 1.373, 10.925], [7.717, 8.217, 6.246], [4.462, 5.746, 9.459], [3.365, 7.484, 7.775], [2.111, 4.739, 6.295], [1.348, 9.845, 12.66], [8.258, 4.146, 8.757], [6.875, 0.624, 7.306], [3.033, 4.495, 7.591], [9.944, 7.774, 7.86], [8.817, 1.127, 10.392], [8.132, 6.312, 12.263], [5.924, 9.937, 6.758], [8.842, 2.826, 8.005], [9.359, 9.102, 9.975], [4.935, 7.755, 5.694], [0.576, 4.932, 6.794], [10.242, 9.147, 5.665], [1.411, 8.355, 9.678], [8.286, 10.241, 9.733], [5.796, 2.655, 9.427], [5.98, 1.523, 8.298], [10.054, 6.691, 10.338], [5.119, 7.713, 14.654], [8.832, 4.473, 10.25], [6.732, 7.574, 14.744], [1.67, 0.915, 8.522], [10.326, 1.927, 6.035], [8.086, 10.448, 8.151], [2.714, 5.048, 12.914], [4.696, 7.009, 13.25], [8.93, 9.427, 15.048], [8.942, 9.505, 18.406], [0.701, 5.137, 23.669], [5.136, 2.255, 16.289], [7.706, 6.582, 22.139], [4.189, 0.914, 17.329], [6.174, 9.532, 18.907], [9.519, 7.802, 19.36], [0.588, 3.811, 19.53], [0.711, 9.066, 19.287], [5.949, 2.746, 21.663], [9.345, 2.797, 19.602], [0.695, 2.694, 23.606], [4.143, 6.949, 20.094], [2.45, 3.99, 23.245], [0.685, 6.625, 19.952], [5.951, 3.996, 23.25], [0.709, 1.302, 19.948], [4.204, 10.388, 23.666], [2.377, 2.523, 19.308], [9.448, 7.989, 21.648], [2.44, 7.998, 19.501], [7.946, 4.086, 19.656], [0.756, 10.185, 16.211], [0.307, 10.686, 18.137], [4.833, 9.583, 17.174], [5.954, 10.716, 21.852], [7.707, 10.394, 23.664], [7.472, 0.468, 18.289], [2.454, 5.46, 21.854], [2.821, 4.231, 18.343], [5.936, 7.586, 19.473], [9.451, 10.716, 21.842], [4.25, 6.567, 15.564], [2.449, 2.739, 21.658], [9.578, 6.451, 17.808], [4.204, 1.331, 22.144], [9.454, 9.243, 23.232], [0.702, 1.328, 22.131], [9.443, 2.743, 21.652], [4.232, 2.134, 19.94], [1.584, 1.76, 17.527], [7.762, 6.997, 19.976], [7.702, 2.701, 23.615], [4.204, 6.579, 22.142], [2.663, 2.315, 11.672], [2.456, 9.242, 23.236], [5.964, 7.994, 21.657], [2.458, 7.988, 21.653], [2.456, 10.712, 21.845], [4.198, 5.14, 23.674], [1.941, 0.482, 13.698], [3.368, 9.321, 18.531], [0.704, 7.946, 23.601], [6.394, 2.365, 17.938], [1.043, 5.302, 18.322], [6.077, 3.354, 19.61], [7.714, 7.95, 23.614], [5.953, 5.467, 21.86], [5.292, 7.473, 17.62], [7.702, 1.335, 22.137], [0.703, 6.574, 22.135], [4.212, 5.673, 17.437], [4.197, 2.697, 23.619], [9.259, 1.541, 17.965], [4.209, 7.947, 23.612], [7.703, 5.145, 23.67], [9.453, 5.461, 21.85], [2.456, 6.71, 17.926], [5.959, 9.244, 23.242], [9.45, 3.99, 23.241], [0.705, 10.388, 23.656], [7.605, 6.304, 13.926], [1.611, 3.989, 11.731], [9.645, 1.769, 14.869], [7.97, 3.306, 12.939], [6.421, 4.971, 14.105], [8.004, 0.536, 14.719], [6.646, 2.356, 14.917], [6.66, 0.211, 16.433], [8.908, 5.53, 14.995], [1.203, 3.228, 14.257], [9.781, 3.553, 13.802], [1.475, 1.61, 15.394], [4.503, 4.15, 16.114], [7.669, 1.476, 20.063], [3.516, 1.878, 15.022], [7.488, 0.534, 12.832], [3.718, 1.463, 12.987], [0.725, 8.71, 13.545], [4.265, 5.194, 13.992], [5.514, 5.085, 18.847], [0.073, 8.894, 15.127], [2.11, 4.644, 9.978], [4.592, 9.124, 15.233]]}, "run_times": ["melt and quench of 2 cells with the learned potential PET-MAD, 64 runs (167 atoms): 2,811 to 7,148 s each on 4 vCPUs (AMD EPYC, Intel Xeon).", "r²SCAN relaxation, 128 runs (167 atoms): 130 to 963 s each on 16 vCPUs (AMD EPYC, Intel Xeon).", "HSE06 single point, 4 runs (167 atoms): 444 to 1,041 s each on 16 vCPUs (AMD EPYC, Intel Xeon)."]}